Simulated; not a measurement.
{"material": "P-3m1 Sc₂C(0001) on R-3m PtCoO₂(0001)", "family": "joints between two conductors", "design": {"substrate": "PtCoO2", "film": "Sc2C", "fit": 1}, "method": "One abrupt interface between two stoichiometric slabs in vacuum, at 0 K, with the film strained to the substrate. Indices are on the axes of each space group's standard setting. Each crystal was relaxed beforehand in r²SCAN+rVV10 in VASP. The learned potential PET-MAD ranked its faces and endings, and with D3 chose the arrangement, and but for magnetic metals and some other magnets set the film's thinning and inner displacements and each slab's far face, which DFT holds as they are. r²SCAN+rVV10 in our DFT code (PAW, 480 eV, dipole correction) relaxed up to 6 Å on each side of the interface, and the same atoms of each slab alone, for up to three pairs of endings. The values are those of the pair with the highest work of separation less the cost of its two cuts, which is the potential's less what the bare slabs gain in DFT.", "check_against_measurements": {"summary": "The works were compared with published values for 30 pairs. The 6 pairs of solid elements, whose values rest on estimated surface energies, were 0.27 J/m² off (root mean square), but the 24 of a metal on a carbide, nitride or boride, mostly measured as liquid drops and then raised by 28% (the median by which the solid metals' calculated surface energies exceed their liquids' measured surface tensions), were 1.3 J/m² too high on average, and their differences hardly beat predicting none (1.15 against 1.26 J/m²). The work functions of 41 faces, nearly all of elements, were 0.31 eV off, and 0.11 eV too low on average. Works between other compounds, and the distance, are unchecked. About a fifth of the library was added after this comparison: most of its magnets, ordered alloys and semimetals, every crystal of over 24 atoms, and those with Pr, Nd or a noble gas.", "properties": {"work of separation": {"bar": "missed, with an error in a change of 1.18 J/m², against a bar of 0.45 and 1.44 for predicting no change", "least_change_taken_as_resolved": "1.45 J/m²"}, "contact potential": {"bar": "missed, with an error in a change of 0.41 eV, against a bar of 0.30 and 0.82 for predicting no change", "least_change_taken_as_resolved": "0.45 eV"}}}, "warnings": ["Nothing tests how far the two crystals would react in time, or whether this interface could be grown. Other faces, endings or oxygen contents can give very different values."], "caution": "Some of these results are doubtful; see the notes after them.", "substrate": {"formula": "PtCoO2", "space_group": "R-3m", "lattice_lengths_A": [2.815, 2.815, 17.819], "face": "(0001)", "cells_in_the_ending": 1, "outer_planes_before_relaxing": "O, Co at 1.0 Å, O at 1.9 Å", "on_the_relaxed_bare_face": "each element's outermost atom lies at a depth of 0.0 Å for O, 0.9 Å for Co and 3.9 Å for Pt", "bare_work_function_eV": 7.89}, "film": {"formula": "Sc2C", "space_group": "P-3m1", "lattice_lengths_A": [3.322, 3.322, 5.645], "face": "(0001)", "cells_in_the_ending": 1, "outer_planes_before_relaxing": "Sc, C at 1.2 Å, Sc at 2.5 Å", "on_the_relaxed_bare_face": "each element's outermost atom lies at a depth of 0.0 Å for Sc and 1.1 Å for C", "note": "The lattice lengths are the unstrained crystal's, and the bare levels the strained film's.", "bare_work_function_eV": 4.35}, "fit": "3 cells of Sc₂C(0001) on 4 of PtCoO₂(0001), with [01-10] along [1-210], in 27.5 Å² and 59 atoms; the film is strained by −2.1% and −2.1% in the plane and +0.5% along its normal", "values": {"work_of_separation_J_per_m2": 6.3, "shortest_distance_across_A": 2.0, "contact_potential_eV": -3.54}, "standard_errors": {}, "definitions": {"work_of_separation_J_per_m2": "The energy to part the interface into two relaxed slabs, with the film still strained.", "shortest_distance_across_A": "The shortest distance between an atom of the substrate and one of the film.", "contact_potential_eV": "The film's work function less the substrate's, on the bare faces that join."}, "search": ["the learned potential PET-MAD, with D3's dispersion, relaxed 32 placings of 2 pairs of endings, and has a work of separation of 6.19 J/m² for this one", "PtCoO₂ ends, before relaxing and in one cell of its face, in O, Co at 1.0 Å, O at 1.9 Å", "Sc₂C ends, before relaxing and in one cell of its face, in Sc, C at 1.2 Å, Sc at 2.5 Å"], "other_endings": ["in the same DFT with PtCoO₂ ending in Pt, O at 2.0 Å, Co at 3.0 Å, which ranks 0.23 J/m² behind: contact potential −0.92 eV and work of separation 6.06 J/m², with a bare work function of 5.27 eV for PtCoO₂ and Sc–Pt nearest across (its joined cell's furthest atom, of Pt, moved 0.31 Å; less sure, for a rearranged bare slab)"], "bonding": "shortest distance across 2.00 Å (Sc–O, the film's atom first); contacts within 1.17 times their covalent radii and 0.7 Å of both atoms' shortest: Sc–O 25.5 per nm² at 2.00–2.32 Å, Sc–Co 3.6 per nm² at 2.73 Å", "structure": {"cell_A": [[5.631, 0.0, 0.0], [-2.815, 4.876, 0.0], [0.0, 0.0, 38.4]], "symbols": "Pt O Co O Pt O Co O Pt O Co O Pt O Co O Pt O Co O Pt O Co O Pt O Co O Pt O Co O Sc C Sc Sc C Sc Sc C Sc Sc C Sc Sc C Sc Sc C Sc Sc C Sc Sc C Sc Sc C Sc", "substrate_atoms": 32, "positions_from_the_learned_potential_A": [[-1.4, 2.46, 6.56], [-1.41, 2.44, 8.67], [1.41, 0.81, 9.6], [0.0, 1.63, 10.56], [-0.0, 1.63, 12.56], [-0.0, 1.62, 14.57], [5.63, 0.0, 15.51], [1.43, 0.8, 16.63], [0.0, 0.02, 6.56], [0.0, 0.0, 8.67], [0.0, 3.25, 9.6], [-1.41, 4.07, 10.56], [-1.41, 4.07, 12.55], [-1.42, 4.07, 14.56], [4.22, 2.44, 15.52], [-0.01, 3.25, 16.46], [1.41, 2.46, 6.56], [1.41, 2.44, 8.67], [4.22, 0.81, 9.6], [2.82, 1.63, 10.56], [2.81, 1.63, 12.56], [2.81, 1.63, 14.58], [2.81, 0.0, 15.52], [4.22, 0.85, 16.63], [2.82, 0.02, 6.56], [2.82, 0.0, 8.67], [2.82, 3.25, 9.6], [1.41, 4.07, 10.56], [1.41, 4.07, 12.55], [1.41, 4.07, 14.57], [1.4, 2.44, 15.52], [2.78, 3.24, 16.63], [4.64, 1.63, 31.84], [0.88, 1.63, 30.64], [5.58, 0.0, 29.36], [4.62, 1.66, 26.33], [0.87, 1.66, 25.08], [5.56, 0.03, 23.83], [4.68, 1.63, 20.73], [0.94, 1.65, 19.52], [0.0, 0.03, 18.19], [1.82, 3.25, 31.84], [3.7, 3.25, 30.64], [2.76, 1.63, 29.36], [1.81, 3.29, 26.33], [3.68, 3.28, 25.08], [2.75, 1.66, 23.83], [1.9, 3.28, 20.74], [-1.88, 3.28, 19.52], [2.82, 1.65, 18.19], [1.82, 0.0, 31.84], [0.88, 4.88, 30.64], [-0.05, 3.25, 29.36], [1.81, 0.03, 26.33], [3.68, 0.03, 25.08], [-0.07, 3.28, 23.83], [1.86, 0.05, 20.74], [3.76, 0.03, 19.53], [0.0, 3.28, 18.43]], "relaxed_positions_A": [[-1.4, 2.46, 6.56], [-1.41, 2.44, 8.67], [1.41, 0.81, 9.6], [0.0, 1.63, 10.56], [0.01, 1.63, 12.55], [0.02, 1.62, 14.55], [5.66, 0.0, 15.5], [1.45, 0.8, 16.62], [0.0, 0.02, 6.56], [0.0, 0.0, 8.67], [0.0, 3.25, 9.6], [-1.41, 4.07, 10.56], [-1.4, 4.07, 12.55], [-1.39, 4.07, 14.55], [4.24, 2.44, 15.51], [0.02, 3.26, 16.44], [1.41, 2.46, 6.56], [1.41, 2.44, 8.67], [4.22, 0.81, 9.6], [2.82, 1.63, 10.56], [2.83, 1.63, 12.56], [2.84, 1.63, 14.57], [2.84, 0.01, 15.51], [4.27, 0.84, 16.62], [2.82, 0.02, 6.56], [2.82, 0.0, 8.67], [2.82, 3.25, 9.6], [1.41, 4.07, 10.56], [1.42, 4.07, 12.55], [1.44, 4.07, 14.56], [1.43, 2.44, 15.52], [2.81, 3.26, 16.62], [2.92, 1.59, 31.81], [-0.84, 1.59, 30.61], [3.86, -0.03, 29.34], [2.9, 1.63, 26.3], [-0.85, 1.62, 25.05], [3.84, -0.0, 23.8], [4.77, 1.62, 20.79], [1.03, 1.63, 19.54], [0.08, 0.01, 18.24], [0.1, 3.22, 31.81], [1.98, 3.22, 30.61], [1.04, 1.59, 29.34], [0.09, 3.25, 26.3], [1.96, 3.25, 25.05], [1.03, 1.62, 23.8], [1.99, 3.26, 20.79], [-1.8, 3.26, 19.53], [2.9, 1.64, 18.2], [0.1, -0.03, 31.81], [-0.84, 4.84, 30.61], [-1.77, 3.22, 29.34], [0.09, -0.0, 26.3], [1.96, -0.0, 25.05], [-1.79, 3.25, 23.8], [1.96, 0.03, 20.79], [3.85, 0.02, 19.54], [0.1, 3.26, 18.44]], "largest_force_eV_per_A": 0.012}, "notes_on_the_results": {"warnings": ["The joined cell has rearranged, moving an atom of Sc in Sc₂C by 1.9 Å, and another search could end elsewhere.", "Alone, the slab of Sc₂C has rearranged, moving an atom of Sc by 1.8 Å, much as in the joined cell. Its bare levels are that slab's, and the work is measured against it."]}, "run_times": ["structure search with the learned potential PET-MAD and D3 (59 atoms): 118 s on 16 vCPUs (AMD EPYC).", "r²SCAN+rVV10 relaxation of a slab in our DFT code, 4 runs (32 to 59 atoms): 51 to 380 s each on 16 vCPUs (AMD EPYC).", "r²SCAN+rVV10 single point of a slab in our DFT code, 4 runs (32 to 59 atoms): 61 to 240 s each on 16 vCPUs (AMD EPYC, Intel Xeon).", "r²SCAN+rVV10 relaxation of a slab in our DFT code (27 atoms): 104 s on 16 vCPUs (AMD EPYC).", "r²SCAN+rVV10 single point of a slab in our DFT code (27 atoms): 67 s on 16 vCPUs (AMD EPYC)."]}